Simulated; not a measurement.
{"property": "hyperfine couplings of a paramagnetic defect, as ESR and ENDOR would see them", "host": "wurtzite AlN", "formula": "AlN", "defect": "Ge on a site of Al next to Zn on a site of Al", "symbol": "Ge_Al–Zn_Al", "charge": 1, "spin_S": "1/2", "method": "Every coupling is calculated by DFT, and not measured, in the plane-wave PAW program VASP 6.6.1 (a patched build), with the tensors as in Szász, Hornos, Marsman and Gali (Phys. Rev. B 88, 075202). Each is under its method's name: the screened hybrid HSE06; DD-PBE0, an unscreened hybrid with a share of 1/ε∞ = 0.236 of exact exchange (with ε∞ from r²SCAN in our DFT code); the meta-GGA r²SCAN; or the GGA PBEsol. With less exact exchange a trapped carrier tends to spread further. The cell has 160 sites, on r²SCAN's lattice from our DFT code, with the Γ point alone, a cutoff of 400 eV and the PAW files Al_GW, Ge_d_GW, N and Zn_GW. The starting structure and the spin came from an earlier search over sites, shapes and spins, in r²SCAN and HSE06 in our DFT code. HSE06 relaxed it at that spin, aiming at forces under 0.05 eV/Å. Each method was then made self-consistent at that one structure and spin, from HSE06's orbitals. To show the one k-point's error, which is probably smaller in the hybrids, PBEsol was also run on a 2×2×2 Monkhorst–Pack mesh. The contact term includes VASP's perturbative term for the core's polarisation at N, which VASP finds with a GGA's potential in every method. It leaves out the frozen core's polarisation at Al, Ge and Zn. The calculation is scalar-relativistic, with no spin–orbit coupling, and so has no g shift and no orbital term. It has no vibrations either. Nuclear spins, moments and abundances are from EasySpin's table, after Stone (IAEA INDC(NDS)-0658 and 0650). For Zn the quadrupole moment is from Stone's later table (INDC(NDS)-0833).", "lab_check": "For nuclei other than transition-metal guests' own, the method passed its check against 73 measured couplings of 45 centres: HSE06's median error in a coupling's size was 7%, with 65 within 30%. DD-PBE0's was 7%, r²SCAN's 10% and PBEsol's 19%. HSE06's median error in 16 measured quadrupole couplings' sizes was 8%, and 58 of 71 centres had the point group of their source's model. Signs weren't checked, and many of the measured values were read from abstracts or from others' tables. Another 8 measured centres have no finished calculation.", "known_error": "In tests in HSE06 on a few centres, the largest coupling of the atom with the most spin changed by up to 7% in a cell twice as large (5 centres, in SiC, AlN, Si₃N₄ and HfO₂), by up to 3% with a higher cutoff and finer grids (9 centres), and by under 1% when relaxed further (10). In the first two of those tests, weaker couplings changed by up to 11% and 6%. All of those were at the Γ point. For five more centres in smaller cells of InGaZnO₄, In₂O₃ and ZnO, three of them at a mean-value point, the higher cutoff and finer grids changed none by over 4%. In narrower gaps the spin reaches further, and the errors are larger: for Se⁺ in Si, in PBEsol, 512 sites on a mesh changed the nearest Si's coupling by about 20%, and a weaker one by over a factor of two. Each PAW file was tested on a few small radicals or free ions, against all-electron X2C in PySCF in the same functional, with the coupling's operator by our own code. Each isotope below has VASP's error in a for the worst test with s-like spin, and for the worst with pure p or d spin, whose a comes from polarisation alone, where there was such a test. Those errors are percentages of the all-electron HSE06 value, and a positive one lies on the side away from zero. With p or d spin, much of r²SCAN's and PBEsol's difference from HSE06 in a is this error in the core's treatment, so b and the atoms' spins compare the functionals more fairly. The field gradients weren't tested in that way. Quadrupole couplings of B, Zn, Ga, Ge and In may be somewhat off. Searching 61 defects again, with three times the random moves, found a lower state at 7 of their 183 stable charges (4%).", "definitions": "Couplings are for H = S·A·I, with the state's whole spin S, and include the sign of the isotope's magnetic moment. The isotropic part a is the contact term. The axial part b is half of the dipolar principal value of largest size, so an axial tensor has a + 2b along its axis and a − b across it. At g = 2, 28.0 MHz splits a line by 1 mT. Vzz is the electric field gradient's principal value of largest size, and η is |Vxx − Vyy|/|Vzz|. In the methods other than HSE06, b and Vzz are from the principal values whose axes lie nearest to HSE06's. An atom's spin is the net spin, in electrons, of all the space that is nearer to it than to any other atom, so a vacancy's is shared among its neighbours. The parts by angular momentum are those within its PAW sphere, which misses much of a diffuse orbital and can take in some of a neighbour's. Places are in Å from the defect's middle. They and the axes are in the Cartesian frame of the primitive cell below. A small v is a vacancy.", "notes": ["The a of Zn is rough here, as it leaves out the core's polarisation. VASP's term for that is 18% of it in PBEsol.", "The quadrupole coupling of Al may be somewhat too small, through its PAW file."], "structure_in_HSE06": {"in_words": "One Ge lies on a 4-fold site of Al, with 4 N at 1.83 to 1.88 Å. One Zn lies on a 4-fold site of Al, with 4 N at 1.95 to 2.22 Å. Those two atoms are 3.15 Å apart.", "atoms_as_element_x_y_z_spin": ["Ge 1.58 -0.01 0.07 0.00", "Zn -1.58 0.01 -0.07 0.05", "N 0.12 -0.95 -0.54 0.03", "N 3.11 -0.89 -0.52 0.00", "N 1.56 1.77 -0.52 0.00", "N 1.57 0.00 1.95 0.00", "N -3.20 -0.96 -0.53 0.07", "N -1.55 1.91 -0.53 0.06", "N -1.55 0.00 2.15 0.61"]}, "spin_on_all_atoms_by_element": {"HSE06": {"Al": 0.0, "Ge": 0.0, "N": 0.95, "Zn": 0.05}, "DD-PBE0": {"Al": 0.0, "Ge": 0.0, "N": 0.95, "Zn": 0.05}, "r²SCAN": {"Al": 0.0, "Ge": 0.0, "N": 0.94, "Zn": 0.06}, "PBEsol": {"Al": 0.02, "Ge": 0.0, "N": 0.92, "Zn": 0.06}, "PBEsol on the mesh": {"Al": 0.02, "Ge": 0.0, "N": 0.91, "Zn": 0.06}}, "isotopes": {"⁶⁷Zn": {"I": "5/2", "γ/2π_MHz/T": 2.669, "Q_barn": 0.122, "natural_abundance_percent": 4.1, "tests_on_radicals": {"with s-like spin": {"all_electron_a_in_HSE06_MHz": 577, "VASP's_error_percent": {"HSE06": -2, "r²SCAN": -1, "PBEsol": 0}}, "VASP's_error_in_b_in_HSE06_percent": 3}}, "⁷³Ge": {"I": "9/2", "γ/2π_MHz/T": -1.49, "Q_barn": -0.19, "natural_abundance_percent": 7.73, "tests_on_radicals": {"with s-like spin": {"all_electron_a_in_HSE06_MHz": -209, "VASP's_error_percent": {"HSE06": -3, "r²SCAN": -4, "PBEsol": 0}}, "with pure p spin": {"all_electron_a_in_HSE06_MHz": -60.2, "VASP's_error_percent": {"HSE06": -12, "r²SCAN": -18, "PBEsol": 1}}, "VASP's_error_in_b_in_HSE06_percent": -1}}, "¹⁴N": {"I": "1", "γ/2π_MHz/T": 3.078, "Q_barn": 0.02044, "natural_abundance_percent": 99.632, "tests_on_radicals": {"with s-like spin": {"all_electron_a_in_HSE06_MHz": 127, "VASP's_error_percent": {"HSE06": 2, "r²SCAN": 13, "PBEsol": 5}}, "with pure p spin": {"all_electron_a_in_HSE06_MHz": 26.2, "VASP's_error_percent": {"HSE06": 6, "r²SCAN": 67, "PBEsol": 22}}, "VASP's_error_in_b_in_HSE06_percent": 3}}, "²⁷Al": {"I": "5/2", "γ/2π_MHz/T": 11.103, "Q_barn": 0.1466, "natural_abundance_percent": 100.0, "tests_on_radicals": {"with s-like spin": {"all_electron_a_in_HSE06_MHz": 640, "VASP's_error_percent": {"HSE06": -1, "r²SCAN": -5, "PBEsol": 0}}, "with pure p spin": {"all_electron_a_in_HSE06_MHz": -118, "VASP's_error_percent": {"HSE06": 4, "r²SCAN": 11, "PBEsol": -4}}, "VASP's_error_in_b_in_HSE06_percent": 0}}}, "about_the_shells": "No symmetry was imposed on the runs. The approximate point group has those of the crystal's operations that keep the nearby atoms within 0.07 Å (0.2 Å in a flexible network, if its bonds match), and the main spins and their couplings within 15%, in HSE06 or on a mesh if one was run. Spins and tensors are averaged over it, since the supercell and its k-point often have less symmetry than the defect. Where they split like nuclei by more than that, the group found is too low. A shell is the nuclei of one element that lie about as far from the defect's middle and whose principal values match within about 5% of the largest, by symmetry or by chance. Its values are their mean, and its place, neighbours and axis are those of one of them. Only the defect's own atoms, those with the most spin and the most strongly coupled are given, and none that lies nearly as close to the defect's image in the next cell. The values are for one frozen structure, whose spin can be gathered on fewer atoms than ESR finds. A real centre that hops or tunnels between like distortions shows their average, and one on another of the host's sites may differ.", "approximate_point_group": "C1", "shells": [{"nucleus": "⁶⁷Zn", "count": 1, "role": "the defect's own", "place_Å": "-1.58 0.01 -0.07", "from_the_nearest_atom_with_the_most_spin_Å": 2.22, "neighbours": "4 N at 1.95 to 2.22 Å", "spin_on_each_atom": {"HSE06": 0.047, "DD-PBE0": 0.048, "r²SCAN": 0.055, "PBEsol": 0.058, "PBEsol on the mesh": 0.062}, "spin_in_its_sphere_in_HSE06": {"s": -0.012, "p": 0.017, "d": 0.044}, "isotropic_a_MHz": {"HSE06": -52.9, "DD-PBE0": -52.4, "r²SCAN": -43.7, "PBEsol": -15.6, "PBEsol on the mesh": -17.0}, "axial_b_MHz": {"HSE06": 8.73, "DD-PBE0": 8.8, "r²SCAN": 8.89, "PBEsol": 7.89, "PBEsol on the mesh": 8.39}, "principal_values_in_HSE06_MHz": [-63.2, -59.9, -35.4], "axis_of_b_in_HSE06": "0.07 -0.03 1.00", "quadrupole_coupling_eQVzz/h_MHz": {"HSE06": 42.4, "DD-PBE0": 42.5, "r²SCAN": 40.8, "PBEsol": 36.5, "PBEsol on the mesh": 37.7}, "η_in_HSE06": 0.19}, {"nucleus": "⁷³Ge", "count": 1, "role": "the defect's own", "place_Å": "1.58 -0.01 0.07", "from_the_nearest_atom_with_the_most_spin_Å": 3.76, "neighbours": "4 N at 1.83 to 1.88 Å", "spin_on_each_atom": {"HSE06": -0.001, "DD-PBE0": -0.001, "r²SCAN": -0.001, "PBEsol": 0.0, "PBEsol on the mesh": 0.0}, "isotropic_a_MHz": {"HSE06": 0.8, "DD-PBE0": 0.8, "r²SCAN": 0.94, "PBEsol": 0.9, "PBEsol on the mesh": 0.84}, "axial_b_MHz": {"HSE06": -0.06, "DD-PBE0": -0.06, "r²SCAN": -0.05, "PBEsol": -0.04, "PBEsol on the mesh": -0.04}, "principal_values_in_HSE06_MHz": [0.89, 0.82, 0.69], "axis_of_b_in_HSE06": "0.84 -0.12 -0.52", "quadrupole_coupling_eQVzz/h_MHz": {"HSE06": 13.4, "DD-PBE0": 13.4, "r²SCAN": 13.0, "PBEsol": 12.8, "PBEsol on the mesh": 12.5}, "η_in_HSE06": 0.84}, {"nucleus": "¹⁴N", "count": 1, "role": "the one with the most spin in HSE06", "place_Å": "-1.55 0.00 2.15", "neighbours": "3 Al at 1.90 Å and 1 Zn at 2.22 Å", "spin_on_each_atom": {"HSE06": 0.612, "DD-PBE0": 0.609, "r²SCAN": 0.524, "PBEsol": 0.399, "PBEsol on the mesh": 0.426}, "spin_in_its_sphere_in_HSE06": {"s": 0.014, "p": 0.405}, "isotropic_a_MHz": {"HSE06": 17.7, "DD-PBE0": 16.9, "r²SCAN": 31.9, "PBEsol": 10.6, "PBEsol on the mesh": 11.5}, "core's_part_of_a_in_HSE06_MHz": -29.2, "axial_b_MHz": {"HSE06": 29.3, "DD-PBE0": 29.2, "r²SCAN": 25.7, "PBEsol": 18.9, "PBEsol on the mesh": 20.2}, "principal_values_in_HSE06_MHz": [76.3, -11.6, -11.6], "axis_of_b_in_HSE06": "0.01 0.00 1.00", "quadrupole_coupling_eQVzz/h_MHz": {"HSE06": 5.35, "DD-PBE0": 5.34, "r²SCAN": 4.66, "PBEsol": 3.66, "PBEsol on the mesh": 3.89}, "η_in_HSE06": 0.01}, {"nucleus": "²⁷Al", "count": 1, "place_Å": "0.04 -0.94 2.58", "from_the_nearest_atom_with_the_most_spin_Å": 1.9, "neighbours": "4 N at 1.86 to 1.90 Å", "spin_on_each_atom": {"HSE06": -0.001, "DD-PBE0": -0.001, "r²SCAN": -0.002, "PBEsol": 0.002, "PBEsol on the mesh": 0.001}, "spin_in_its_sphere_in_HSE06": {"s": -0.003, "p": -0.004, "d": 0.004}, "isotropic_a_MHz": {"HSE06": -25.0, "DD-PBE0": -24.8, "r²SCAN": -22.3, "PBEsol": -15.6, "PBEsol on the mesh": -16.6}, "axial_b_MHz": {"HSE06": 1.18, "DD-PBE0": 1.18, "r²SCAN": 0.86, "PBEsol": 0.75, "PBEsol on the mesh": 0.81}, "principal_values_in_HSE06_MHz": [-26.5, -25.8, -22.6], "axis_of_b_in_HSE06": "0.87 -0.47 0.14", "quadrupole_coupling_eQVzz/h_MHz": {"HSE06": -3.99, "DD-PBE0": -3.99, "r²SCAN": -3.71, "PBEsol": -3.59, "PBEsol on the mesh": -3.64}, "η_in_HSE06": 0.63}, {"nucleus": "²⁷Al", "count": 1, "place_Å": "-1.55 1.86 2.57", "from_the_nearest_atom_with_the_most_spin_Å": 1.9, "neighbours": "4 N at 1.87 to 1.90 Å", "spin_on_each_atom": {"HSE06": -0.003, "DD-PBE0": -0.003, "r²SCAN": -0.003, "PBEsol": 0.0, "PBEsol on the mesh": 0.0}, "spin_in_its_sphere_in_HSE06": {"s": -0.003, "p": -0.004, "d": 0.003}, "isotropic_a_MHz": {"HSE06": -24.1, "DD-PBE0": -23.9, "r²SCAN": -21.6, "PBEsol": -15.6, "PBEsol on the mesh": -16.0}, "axial_b_MHz": {"HSE06": 0.99, "DD-PBE0": 0.98, "r²SCAN": 0.68, "PBEsol": 0.55, "PBEsol on the mesh": 0.63}, "principal_values_in_HSE06_MHz": [-25.5, -24.8, -22.2], "axis_of_b_in_HSE06": "0.00 0.98 0.21", "quadrupole_coupling_eQVzz/h_MHz": {"HSE06": 4.82, "DD-PBE0": 4.81, "r²SCAN": 4.35, "PBEsol": 4.07, "PBEsol on the mesh": 4.15}, "η_in_HSE06": 0.53}, {"nucleus": "²⁷Al", "count": 1, "place_Å": "-3.16 -0.93 2.56", "from_the_nearest_atom_with_the_most_spin_Å": 1.9, "neighbours": "4 N at 1.87 to 1.90 Å", "spin_on_each_atom": {"HSE06": -0.003, "DD-PBE0": -0.003, "r²SCAN": -0.003, "PBEsol": 0.0, "PBEsol on the mesh": 0.0}, "spin_in_its_sphere_in_HSE06": {"s": -0.003, "p": -0.004, "d": 0.003}, "isotropic_a_MHz": {"HSE06": -23.5, "DD-PBE0": -23.3, "r²SCAN": -21.0, "PBEsol": -15.1, "PBEsol on the mesh": -15.9}, "axial_b_MHz": {"HSE06": 0.94, "DD-PBE0": 0.94, "r²SCAN": 0.63, "PBEsol": 0.53, "PBEsol on the mesh": 0.59}, "principal_values_in_HSE06_MHz": [-24.8, -24.2, -21.7], "axis_of_b_in_HSE06": "0.86 0.48 -0.19", "quadrupole_coupling_eQVzz/h_MHz": {"HSE06": 5.05, "DD-PBE0": 5.04, "r²SCAN": 4.59, "PBEsol": 4.34, "PBEsol on the mesh": 4.39}, "η_in_HSE06": 0.46}, {"nucleus": "¹⁴N", "count": 1, "place_Å": "-3.20 -0.96 -0.53", "from_the_nearest_atom_with_the_most_spin_Å": 3.29, "neighbours": "3 Al at 1.85 to 1.89 Å and 1 Zn at 1.95 Å", "spin_on_each_atom": {"HSE06": 0.067, "DD-PBE0": 0.067, "r²SCAN": 0.075, "PBEsol": 0.074, "PBEsol on the mesh": 0.074}, "spin_in_its_sphere_in_HSE06": {"s": 0.002, "p": 0.048}, "isotropic_a_MHz": {"HSE06": 2.48, "DD-PBE0": 2.41, "r²SCAN": 4.14, "PBEsol": 1.68, "PBEsol on the mesh": 1.64}, "core's_part_of_a_in_HSE06_MHz": -3.5, "axial_b_MHz": {"HSE06": 3.59, "DD-PBE0": 3.6, "r²SCAN": 3.97, "PBEsol": 3.75, "PBEsol on the mesh": 3.73}, "principal_values_in_HSE06_MHz": [9.66, -1.14, -1.09], "axis_of_b_in_HSE06": "0.55 0.25 0.80", "quadrupole_coupling_eQVzz/h_MHz": {"HSE06": 1.09, "DD-PBE0": 1.1, "r²SCAN": 1.14, "PBEsol": 1.07, "PBEsol on the mesh": 1.11}, "η_in_HSE06": 0.4}, {"nucleus": "¹⁴N", "count": 1, "place_Å": "-1.55 1.91 -0.53", "from_the_nearest_atom_with_the_most_spin_Å": 3.29, "neighbours": "3 Al at 1.84 to 1.89 Å and 1 Zn at 1.96 Å", "spin_on_each_atom": {"HSE06": 0.06, "DD-PBE0": 0.061, "r²SCAN": 0.067, "PBEsol": 0.067, "PBEsol on the mesh": 0.071}, "spin_in_its_sphere_in_HSE06": {"s": 0.002, "p": 0.043}, "isotropic_a_MHz": {"HSE06": 2.12, "DD-PBE0": 2.03, "r²SCAN": 3.53, "PBEsol": 1.39, "PBEsol on the mesh": 1.52}, "core's_part_of_a_in_HSE06_MHz": -3.18, "axial_b_MHz": {"HSE06": 3.28, "DD-PBE0": 3.3, "r²SCAN": 3.57, "PBEsol": 3.39, "PBEsol on the mesh": 3.53}, "principal_values_in_HSE06_MHz": [8.68, -1.18, -1.13], "axis_of_b_in_HSE06": "0.06 -0.63 0.77", "quadrupole_coupling_eQVzz/h_MHz": {"HSE06": 1.03, "DD-PBE0": 1.04, "r²SCAN": 1.07, "PBEsol": 1.03, "PBEsol on the mesh": 1.05}, "η_in_HSE06": 0.42}], "agreement_between_methods": {"about": "Each is against HSE06. The overlap is 1 − Σ|s − s′|/Σ(|s| + |s′|) over all atoms, and is 1 where their spins are the same. The counts and the mean are over the shells above that have a principal value of 5 MHz or more in HSE06, and the mean is of the changes' sizes, in the principal value whose axis lies nearest to that of HSE06's largest. DD-PBE0 has nearly HSE06's share of exact exchange in this host, so their agreement is little test.", "DD-PBE0": {"overlap_of_the_atoms'_spins": 1.0, "shells_with_the_same_sign_of_a": "7 of 7", "same_strongest_shell": true, "mean_change_in_the_largest_principal_value_percent": 1}, "r²SCAN": {"overlap_of_the_atoms'_spins": 0.91, "shells_with_the_same_sign_of_a": "7 of 7", "same_strongest_shell": true, "mean_change_in_the_largest_principal_value_percent": 15}, "PBEsol": {"overlap_of_the_atoms'_spins": 0.79, "shells_with_the_same_sign_of_a": "7 of 7", "same_strongest_shell": true, "mean_change_in_the_largest_principal_value_percent": 31}}, "host_crystal": {"space_group": "P6_3mc", "primitive_cell_Å": ["3.1071 0.0000 0.0000", "-1.5536 2.6908 0.0000", "0.0000 0.0000 4.9789"], "supercell_matrix": [[-4, 0, 0], [1, -2, 2], [2, 5, 0]], "nearest_image_Å": 12.4}, "run_times": ["a rough start in PBEsol or PBEsol+U, an HSE06 relaxation, and the couplings in HSE06 and then in the three other methods, and in PBEsol on a mesh, in VASP (160 atoms): 5,346 s on 16 vCPUs (AMD EPYC)."]}